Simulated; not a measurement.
{"formula": "Sr2IrSnN", "space_group": "P4/mmm", "property": "relaxed structure and formation energy", "method": {"name": "r²SCAN", "program": "dft", "known_error": "On compounds other than oxides and halides in our tests, it missed measured formation enthalpies by 0.06 eV per atom and volumes by 1.6% on average. Its competing phases and elements may have used any of our builds. Put on one zero, their energies agreed within 0.13 meV per atom in nine of ten, but about one magnetic run in fifty ended in another state."}, "notes": ["A learned potential took the relaxation's first steps, and DFT finished it. No distortion of lower symmetry was looked for, except any that an order of spins or orbitals brings, so the crystal may be unstable against one.", "The values with spin–orbit coupling rest on a further run, with no atom moved. All the others leave it out.", "The hull is built from a list of measured and predicted phases of these elements, in the same method. Most of those were relaxed by a learned potential and then loosely by DFT, which in a few left the potential's cell as it was.", "In our tests the cohesive energies of 22 transition metals missed by 0.4 eV per atom on average, and a compound carries its elements' errors in proportion.", "The states at the Fermi level are averaged over about 0.1 eV.", "The formation energy is relative to fcc Sr (ferromagnetic in r²SCAN, unlike the real metal; the moments lower that metal by about 8 meV per Sr atom), fcc Ir, grey Sn and N₂ molecules.", "Our list of phases has no other structure of this formula, so none was compared."], "structure": {"cell": {"a": 5.658, "c": 3.742}, "sites": [["Sr", "2e", 0, 0.5, 0.5], ["Ir", "1a", 0, 0, 0], ["Sn", "1c", 0.5, 0.5, 0], ["N", "1b", 0, 0, 0.5]], "relaxed_in": "r²SCAN", "before_relaxation": {"source": "a calculated one from the Alexandria database", "space_group": "P4/mmm", "cell": {"a": 5.674, "c": 3.781}, "sites": [["Sr", "2e", 0, 0.5, 0.5], ["Ir", "1a", 0, 0, 0], ["Sn", "1c", 0.5, 0.5, 0], ["N", "1b", 0, 0, 0.5]]}}, "values": {"formation_energy_eV_per_atom": -0.623, "energy_above_hull_meV_per_atom": 128, "cohesive_energy_eV_per_atom": 4.38, "band_gap_eV": 0.0, "states_at_fermi_level_per_eV_per_atom": 0.63, "unenhanced_sommerfeld_coefficient_mJ_per_K2_per_mol_of_atoms": 1.49, "density_g_per_cm3": 6.93, "volume_Å3_per_atom": 23.96, "magnetic_order": "none", "formation_energy_with_spin_orbit_eV_per_atom": -0.621, "band_gap_with_spin_orbit_eV": 0.0, "states_at_fermi_level_with_spin_orbit_per_eV_per_atom": 0.65, "dimensions_of_bonding": 3, "is_polar": false, "nearest_neighbours_Å": {"Ir–N": 1.87, "Sr–N": 2.83, "Sr–Sn": 3.39}, "neighbours": {"Sr": "2 N at 2.83 Å (180° apart), 4 Ir at 3.39 Å and 4 Sn at 3.39 Å", "Ir": "2 N at 1.87 Å (180° apart) and 8 Sr at 3.39 Å", "Sn": "8 Sr at 3.39 Å", "N": "2 Ir at 1.87 Å (180° apart) and 4 Sr at 2.83 Å [NIr₂Sr₄ octahedron, uneven bonds]"}, "shortest_distances_of_other_pairs_Å": {"Sr–Sr": 3.74, "Ir–Ir": 3.74, "Sn–Sn": 3.74}, "lowest_mixture_of_other_formulas": [{"formula": "SrIrN", "space_group": "P4_2/mmc", "share_of_atoms": 0.6, "formation_energy_eV_per_atom": -0.721, "structure_is_from": "OQMD"}, {"formula": "SrSn", "space_group": "Cmcm", "share_of_atoms": 0.4, "formation_energy_eV_per_atom": -0.795, "structure_is_from": "the Materials Project"}], "energy_above_that_mixture_meV_per_atom": 128}, "notes_on_the_results": {"notes": ["No lower state came from starting with parallel or opposed spins. The first, coarse run had moments, which died in the relaxation."]}, "run_times": {"relaxation_and_ground_state": ["The learned potential PET-MAD, first guess at the structure, which DFT may not use (5 atoms): 21 s on 4 vCPUs (Intel Xeon).", "r²SCAN single point, 11 runs: from 6 s (5 atoms, 300 k-points, spin-polarised, light settings) to 32 s (10 atoms, 160 k-points, spin-polarised, light settings) on 4 vCPUs, summing to 2.6 min.", "r²SCAN relaxation, 2 runs (5 atoms, 300 k-points, spin-polarised, 4 steps): 11 to 23 s each on 4 vCPUs.", "r²SCAN single point with band energies (5 atoms, 350 k-points, bands at 188 k-points): 14 s on 4 vCPUs (AMD EPYC).", "r²SCAN single point with density of states (5 atoms, 200 k-points, 1,600-point k-mesh for the density of states): 11 s on 4 vCPUs (Intel Xeon).", "r²SCAN+SOC single point with density of states (5 atoms, 200 k-points, 1,600-point k-mesh for the density of states): 11 s on 16 vCPUs (AMD EPYC).", "Together these used 19 vCPU-minutes."]}}